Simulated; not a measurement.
{"formula": "CaEuI4", "space_group": "P2/m", "property": "orbital make-up of the electronic states", "method": {"name": "r²SCAN+rVV10, with Löwdin's projections of the states", "program": "our DFT code", "known_error": "In our tests on 61 crystals, our DFT code and VASP agreed within 0.05 eV on a centre and 1 point on a share nine times in ten, but another choice of orbitals often changes a share by 10 to 60% of itself, and typically moves a centre by 0.1 eV, or by 0.3 for an early metal's d and 0.7 for a metal's p."}, "notes": ["Our DFT code projects the states on free atoms' orbitals, made orthogonal by Löwdin's method, and our own script averages over energy, so counts and shares are approximate.", "A shell's centre is the mean energy of the middle 80% of its filled states, over all its element's atoms, and its marks are the means around their 10% and 90% points. Its count includes its share of the bonds, so a formally empty shell has one too.", "Energies are from the valence-band top, and states are counted down to −12 eV, or −17 for Eu 5d and I 5p. A shell may have gaps between its marks, so its centre is a mean and needn't be a level. Weight in a distant band can pull a mark far out, and the centre too.", "The shares of the highest filled and the lowest empty state are means over any states that are degenerate with them. Those within 0.3 eV can differ, since a flatter band nearby can outweigh that state.", "The rest of the states lies in shells that aren't named, such as most elements' outer s, or in no orbital, as between the atoms. Most metals' empty p shells aren't projected on, so their neighbours' counts and shares take in part of that weight.", "The empty d shell of Ca is projected on for the shares, and not for the counts.", "The d shells of Ca and Eu are wide enough to take in part of the neighbours' states, so their weight in the filled states can be too high.", "These states are calculated without spin–orbit coupling, which would split Eu 4f and I 5p.", "The remaining notes are on the crystal's structure and ground state.", "r²SCAN can make the volume of a compound of divalent Eu 5% too small.", "r²SCAN puts europium's filled 4f states too high, so the real gap may be much wider than r²SCAN's.", "With spin–orbit coupling a gap in r²SCAN+rVV10 is usually too narrow, so it needn't be nearer the real one than the gap without.", "r²SCAN+rVV10 can choose the wrong magnetic order, or give one to a crystal that really has none."], "caution": "The crystal's structure or ground state is in some doubt; see the notes after the results.", "structure": {"cell": {"a": 7.918, "b": 4.557, "c": 7.48, "beta": 110.5}, "sites": [["Ca", "1a", 0, 0, 0], ["Eu", "1e", 0.5, 0.5, 0], ["I", "2m", 0.2385, 0, 0.7426], ["I", "2n", 0.2421, 0.5, 0.2535]], "relaxed_in": "r²SCAN+rVV10", "starting_structure": "a calculated one from the Alexandria database"}, "values": {"filled_shells": {"Eu 5d": {"electrons_per_atom": 1.3, "centre_eV": null, "lower_mark_eV": null, "upper_mark_eV": -3.3}, "Eu 4f": {"electrons_per_atom": 7.0, "centre_eV": -0.09, "lower_mark_eV": -0.1, "upper_mark_eV": -0.1}, "I 5p": {"electrons_per_atom": 5.5, "centre_eV": -3.81, "lower_mark_eV": -4.7, "upper_mark_eV": -3.1}}, "shares_within_0.3_eV_of_the_valence_band_top_percent": {"Eu 4f": 99, "I 5p": 1}, "shares_within_0.3_eV_of_the_conduction_band_bottom_percent": {"Eu 5d": 57, "Ca 3d": 27, "I 5p": 6, "the rest": 9}, "shares_of_the_highest_filled_state_percent": {"Eu 4f": 97, "I 5p": 3}, "shares_of_the_lowest_empty_state_percent": {"Eu 5d": 62, "Ca 3d": 24, "I 5p": 6, "the rest": 9}, "other_spins_edge_below_the_valence_band_top_eV": 2.57, "other_spins_edge_above_the_conduction_band_bottom_eV": 0.3, "top_and_bottom_have_opposite_spins": false}, "ground_state": {"method": "r²SCAN+rVV10", "program": "our DFT code", "energy_above_hull_meV_per_atom": 10, "magnetic_order": "ferromagnetic", "kind_of_order_is_decided_in_this_method": false}, "notes_on_the_results": {"notes": ["Part of Eu 5d lies far down, among the s bands, which pull its lower mark down to −13.9 eV, and can pull its centre too, which comes out at −5.57 eV, so neither is given as a value.", "The remaining notes are on the crystal's structure and ground state.", "The magnetic order is undecided, since the lowest states are too close to rank with confidence.", "The gap depends on the order: in r²SCAN+rVV10 and on the same k-points, another state, with opposed spins and no net moment, has a gap that is 0.10 eV wider."]}, "run_times": {"this_property": ["Our DFT code, r²SCAN+rVV10 single point with density of states, 2 runs (6 atoms, 96 k-points, 768-point k-mesh for the density of states, spin-polarised): 33 to 47 s each on 16 vCPUs.", "Of these, the runs added for the analysis of the shells (methods run: r²SCAN+rVV10) used 8.8 vCPU-minutes.", "Of these, the runs added for the analysis of the band edges (methods run: r²SCAN+rVV10) used 13 vCPU-minutes.", "A calculation may also rest on runs that weren't added for it."]}}